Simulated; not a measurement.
{"formula": "Sr3CaCuCo3O12", "space_group": "Pm", "property": "magnetic ground state among collinear orders", "method": {"name": "r²SCAN+U (U = 2.3 eV on Co)", "program": "dft", "known_error": "On oxides and halides with a U in our tests, it told rightly whether a magnet has a net moment or is an antiferromagnet in 158 of 184, missed measured ordered moments by 0.3 μB on average, and gave an order to 10 of 11 that really have none. Its competing phases and elements may have used any of our builds. Put on one zero, their energies agreed within 0.13 meV per atom in nine of ten, but about one magnetic run in fifty ended in another state."}, "notes": ["The moments are spins alone, and a site's is that within a sphere whose radius is about 0.4 of its atom's shortest bond.", "A label such as Co1 counts that element's sites, in the structure's order.", "Moments that are too large can reverse the polarisation's sign, as they do in iron.", "r²SCAN binds monovalent Cu in oxides too weakly against divalent Cu and the metal, by about 0.1 eV for each Cu atom in our test against measurement. So it makes Cu₂O unstable against CuO and Cu, though the real one is stable.", "With a U, an order of the d orbitals can distort a crystal far more than it really does."], "caution": "Some of these results are doubtful; see the notes after them.", "values": {"magnetic_order": "ferromagnetic", "kind_of_order_is_decided_in_this_method": true, "net_moment_μB_per_formula_unit": 7.78, "magnetisation_T": 0.41, "site_moments_μB": {"Cu": -0.22, "Co1": 2.43, "Co2": 2.27, "Co3": 2.19, "O9": 0.13, "O10": 0.12, "O14": -0.08, "O13": -0.08, "O3": -0.13, "O8": -0.15, "O4": -0.06, "O7": -0.08, "O12": 0.16, "O15": 0.16, "O11": 0.1, "O16": 0.1}, "spin_polarisation_at_fermi_level_percent": -8, "list_of_orders_from_another_structure_or_filling": [{"order": "parallel spins", "energy_meV_per_magnetic_atom": 0}, {"order": "spins opposed in half of the Co–Co pairs at 3.75 Å, none at 3.82 Å, none at 3.84 Å and none at 3.86 Å", "energy_meV_per_magnetic_atom": 10.5}, {"order": "spins opposed in half of the Co–Co pairs at 3.75 Å, none at 3.82 Å, 1/3 at 3.84 Å and none at 3.86 Å", "energy_meV_per_magnetic_atom": 30}, {"order": "spins opposed in none of the Co–Co pairs at 3.75 Å, none at 3.82 Å, none at 3.84 Å and all at 3.86 Å", "energy_meV_per_magnetic_atom": 37}, {"order": "spins opposed in all of the Co–Co pairs at 3.75 Å, all at 3.82 Å, all at 3.84 Å and all at 3.86 Å", "energy_meV_per_magnetic_atom": 223}]}, "structure": {"cell": {"a": 7.581, "b": 7.697, "c": 7.597, "beta": 90.23}, "sites": [["Sr", "1a", 0, 0, 0], ["Sr", "1a", 0.003, 0, 0.4939], ["Sr", "1a", 0.5007, 0, 0.4992], ["Sr", "1b", 0.0062, 0.5, 0.4971], ["Sr", "1b", 0.503, 0.5, 0.0041], ["Sr", "1b", 0.5059, 0.5, 0.5014], ["Ca", "1a", 0.4898, 0, 0.0064], ["Ca", "1b", 0.0069, 0.5, 0.0046], ["Cu", "2c", 0.2524, 0.2504, 0.2494], ["Co", "2c", 0.2509, 0.25, 0.7521], ["Co", "2c", 0.7524, 0.25, 0.2473], ["Co", "2c", 0.7521, 0.2497, 0.7537], ["O", "1a", 0.2548, 0, 0.2514], ["O", "1a", 0.2753, 0, 0.75], ["O", "1a", 0.7254, 0, 0.7946], ["O", "1a", 0.7468, 0, 0.2126], ["O", "1b", 0.2247, 0.5, 0.7651], ["O", "1b", 0.2472, 0.5, 0.2362], ["O", "1b", 0.749, 0.5, 0.2792], ["O", "1b", 0.7688, 0.5, 0.7195], ["O", "2c", 0.2461, 0.242, 0.9911], ["O", "2c", 0.2591, 0.2577, 0.5112], ["O", "2c", 0.5102, 0.2462, 0.2349], ["O", "2c", 0.5161, 0.2669, 0.7597], ["O", "2c", 0.7443, 0.2199, 0.4993], ["O", "2c", 0.7711, 0.2931, 0.0002], ["O", "2c", 0.9879, 0.2294, 0.7434], ["O", "2c", 0.9947, 0.25, 0.256]], "relaxed_in": "r²SCAN+U (U = 2.3 eV on Co)", "starting_structure": "a calculated one from the Materials Project"}, "ground_state": {"method": "r²SCAN+U", "program": "dft", "energy_above_hull_meV_per_atom": 103}, "notes_on_the_results": {"notes": ["By their coarse meshes of k-points, the list's energies can be several meV off.", "The runs in the list of orders had another structure, spin state or filling of the orbitals than the ground state, so their energies don't measure the coupling of its spins.", "The polarisation is averaged over about 0.1 eV, and is negative since it favours the minority spin.", "The crystal's relaxation began in space group Pma2 with 40 atoms in the primitive cell, and didn't keep that symmetry.", "The pairs that O bridges at over 140° are Co–O–Co at 3.75 to 3.85 Å (158 to 171°), all parallel; Co–O–Cu at 3.79 Å (174 to 176°) and 3.82 Å (175°), all opposed; and Cu–O–Cu at 3.85 Å (174 to 179°), all parallel.", "This is the lowest state found from 42 collinear starts. The list's distances and energies, per Co, are from rougher runs with fewer k-points, on the structure to which parallel spins first relaxed. With the two compared states relaxed and with the full k-points, the best other state lies 5.7 meV per Co higher. The list leaves out further states, from +40 up.", "Parallel spins gain 26 meV per Co by a distortion that changes the crystal's symmetry, to which an opposed order led, and the comparison allows for that.", "The electrons with a U may settle in several states, and this is the lowest that a search found in this cell. The orbitals with a U have less symmetry than the starting structure, and the atoms were free to follow.", "The crystal comes out as a metal with its U, which suits insulators: a U favours moments, and an order of charges or orbitals that would open a gap can be missed."]}}